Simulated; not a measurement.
{"formula": "ScMg4Zr2", "space_group": "I4/mmm", "property": "orbital make-up of the electronic states", "method": {"name": "r²SCAN, with Löwdin's projections of the states", "program": "our DFT code", "known_error": "In our tests on 61 crystals, our DFT code and VASP agreed within 0.05 eV on a centre and 1 point on a share nine times in ten, but another choice of orbitals often changes a share by 10 to 60% of itself, and typically moves a centre by 0.1 eV, or by 0.3 for an early metal's d and 0.7 for a metal's p."}, "notes": ["Our DFT code projects the states on free atoms' orbitals, made orthogonal by Löwdin's method, and our own script averages over energy, so counts and shares are approximate.", "A shell's centre is the mean energy of the middle 80% of its filled states, over all its element's atoms, and its marks are the means around their 10% and 90% points. Its count includes its share of the bonds, so a formally empty shell has one too.", "Energies are from the Fermi level, and states are counted down to −17 eV. A shell may have gaps between its marks, so its centre is a mean and needn't be a level. Weight in a distant band can pull a mark far out, and the centre too.", "Densities of states are of both spins, and are converged to about 5%, except beside narrow peaks and in dips. Those at the Fermi level are averaged over about 0.1 eV, so beside a steep edge they take in its tail.", "The rest of the states lies in shells that aren't named, such as most elements' outer s, or in no orbital, as between the atoms. Most metals' empty p shells aren't projected on, so their neighbours' counts and shares take in part of that weight.", "The d shell of Sc is wide enough to take in part of the neighbours' states, so its weight in the filled states and at the Fermi level can be too high.", "The remaining notes are on the crystal's structure and ground state.", "r²SCAN can give a metal moments that are too large, or that the real one lacks, and can choose the wrong order."], "structure": {"cell": {"a": 3.185, "c": 31.51}, "sites": [["Sc", "2a", 0, 0, 0], ["Mg", "4e", 0, 0, 0.1404], ["Mg", "4e", 0, 0, 0.4285], ["Zr", "4e", 0, 0, 0.2853]], "relaxed_in": "r²SCAN", "starting_structure": "a calculated one from the Alexandria database"}, "values": {"filled_shells": {"Sc 3d": {"electrons_per_atom": 2.2, "centre_eV": -0.92, "lower_mark_eV": -2.4, "upper_mark_eV": -0.1}, "Zr 4d": {"electrons_per_atom": 3.2, "centre_eV": -1.47, "lower_mark_eV": -2.7, "upper_mark_eV": -0.4}}, "states_at_the_fermi_level_per_eV_per_atom": 0.79, "mean_states_per_eV_per_atom_in_ranges_from_the_fermi_level": {"−1.5 to 0 eV": 0.74, "−0.3 to 0 eV": 0.7, "0 to 0.3 eV": 0.75, "0 to 1.5 eV": 0.8}, "shares_at_the_fermi_level_percent": {"Zr 4d": 40, "Sc 3d": 33, "the rest": 27}, "states_at_the_fermi_level_per_eV_per_atom_of_its_element": {"Sc 3d": 1.82, "Zr 4d": 1.1}}, "ground_state": {"method": "r²SCAN", "program": "our DFT code", "energy_above_hull_meV_per_atom": 15, "magnetic_order": "ferromagnetic", "kind_of_order_is_decided_in_this_method": false}, "notes_on_the_results": {"notes": ["Within 1.5 eV of the Fermi level the density of states, per eV and atom and averaged over about 0.1 eV, is highest (1.07) at −0.80 eV. It stays above half of that from −2.63 to −0.43 eV, which reaches beyond those 1.5 eV. Within 1.5 eV of the Fermi level it is lowest (0.48) at −0.35 eV.", "The remaining notes are on the crystal's structure and ground state.", "The crystal's relaxation began in space group C2/m with 7 atoms in the primitive cell, and ended within 0.03 Å of the higher symmetry of space group I4/mmm."]}, "run_times": {"this_property": ["Our DFT code, r²SCAN single point with density of states (14 atoms, 198 k-points, 1,155-point k-mesh for the density of states, spin-polarised): 4.9 min on 16 vCPUs (AMD EPYC)."]}}